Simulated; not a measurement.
{"material": "amorphous SiO₂/largely crystalline HfO₂ with an oxide layer of 75% Ca and 25% Li", "family": "dipole layers between amorphous silica and largely crystalline hafnia", "design": {"dopant": "Ca", "codopant": "Li", "share": 25}, "added_cations_1e14_per_cm2": {"Ca": 5.44, "Li": 1.81}, "method": "Learned potentials made this structure. NEP89 quenched the two films, and PET-MAD relaxed them, and then, with every mass set to 25 u, melted the middle of the stack at 5000 K, held it at 3200 K for 4.5 ps, cooled it to 1400 K in 9 ps and then to 100 K, and relaxed it. r²SCAN at 500 eV (PAW, Γ point, dipole correction) then relaxed it for up to 12 steps, towards 0.12 eV/Å. Atoms tagged 0 stayed where the potentials put them, and those tagged 2 moved as one body. The undoped stacks' and crystalline oxides' values were calculated beforehand in the DFT code, with the same PAW files. A threshold shift is the vacuum step of a blank, which is the same stack with a layer of HfO₂, less this stack's.", "check_against_measurements": "This method missed its check: for six elements, differences between mean shifts were 0.32 V off, where 0.25 was allowed and predicting no change gives 0.44. That supports a large change's direction, and not its size. The other quantities are unchecked. No measured shift was compared for Ca. No measured shift was compared for Li.", "limits": "There is no silicon channel, gate metal or fixed charge, and the layer was put at the interface by hand. The potentials have no explicit long-range electrostatics. PET-MAD's energies favour large dipoles more than r²SCAN's do, so it probably exaggerates differences between layers. The slab's free faces can set its gap. The melt's height is fixed by an assumed volume for each oxide, which the added thickness mostly repeats.", "note": "This is one small glass. Its step scatters from glass to glass by 0.6 to 1.2 V, depending on the layer, so only the mean of many is a prediction. A state's shares are as the DFT code divides it among the atoms, and another division would give other shares.", "zero_of_the_shifts": "The blank only adds HfO₂ to HfO₂, which should shift nothing, yet its vacuum step lies 0.26 ± 0.05 V from that of the stack with no layer, for an unknown cause. So the zero of these shifts is unsure by about that much, and those from the blank were mostly more negative than the measured ones.", "threshold_shift_of_all_cells_V": {"mean": -0.834, "standard_error": 0.082, "cells": 124, "mean_from_the_stack_with_no_layer": -0.563}, "r2SCAN": {"vacuum_step_hafnia_less_silica_eV": -1.115, "slab_gap_eV": 3.589, "highest_filled_state_shares": {"O": 0.93, "Si": 0.02, "Hf": 0.04, "Li": 0.01, "Ca": 0.01}, "lowest_empty_state_shares": {"O": 0.42, "Si": 0.0, "Hf": 0.57, "Li": 0.0, "Ca": 0.01}, "threshold_shift_V": -0.829, "largest_force_left_eV_per_angstrom": 0.541, "dopants": {"Ca": {"effective_coordination_number": 5.47, "oxygen_bond_angstrom": 2.389, "share_of_its_oxygens_on_Si": 0.57, "share_of_its_oxygens_on_Hf": 0.57}, "Li": {"effective_coordination_number": 3.22, "oxygen_bond_angstrom": 1.935, "share_of_its_oxygens_on_Si": 0.86, "share_of_its_oxygens_on_Hf": 0.43}}, "Si_O_Si_bridges": 42, "oxygens_on_one_Si": 12, "O_O_bonds": 0}, "structure_from_the_learned_potentials": {"cell_angstrom": [10.5, 10.5, 28.0], "elements": "O O O O O Si Si O Si Si Si Si O O O O O O Si O O O Si O Si Si O Si Si O O O O O O Si O O O O Si O O O O Si Si Si O O O Si Si Si O O O O O O O Si O O O Si O O Si Si O O Hf Hf O Hf Hf O Hf O O O O O Hf O O O O Hf O O Hf Hf Hf Hf Hf O Hf O O Hf Hf O O O O O O O O Hf O O Hf O Hf O O O O O Hf O O Hf O O O O O Hf O O O O Hf O Hf O O O Hf O O O O O Li O Ca Ca O O Ca Ca Li Ca Ca", "tags": "111000101010110100111100010011000101110011101011010100111101110001110000212121122211121111122121111122212111222222222221211111122122211121121222111111111111111", "positions_angstrom": [[7.154, 0.718, 9.592], [1.002, 8.095, 9.253], [2.701, 8.103, 13.45], [3.056, 2.138, 5.321], [9.836, 2.84, 7.613], [6.588, 8.017, 8.57], [7.508, 2.421, 14.998], [6.633, 6.939, 7.366], [2.616, 8.227, 9.268], [5.746, 5.693, 6.878], [6.948, 5.58, 14.136], [9.728, 3.36, 6.059], [9.107, 9.854, 10.533], [0.585, 5.003, 13.209], [7.892, 8.933, 8.416], [1.899, 1.059, 12.193], [4.562, 0.267, 6.488], [6.863, 2.815, 7.554], [6.408, 7.138, 11.642], [1.965, 3.573, 11.278], [7.699, 2.599, 11.446], [6.348, 7.234, 10.009], [1.737, 2.535, 6.154], [1.404, 1.349, 7.23], [3.181, 6.99, 6.734], [0.308, 6.716, 9.725], [0.522, 5.616, 8.563], [4.098, 9.515, 7.355], [9.118, 8.456, 11.373], [8.28, 6.445, 14.246], [2.936, 9.624, 8.506], [5.341, 8.984, 8.244], [10.031, 4.957, 6.184], [10.279, 2.535, 12.129], [1.696, 6.51, 6.332], [1.064, 2.175, 11.283], [5.022, 7.569, 12.375], [3.114, 8.027, 10.773], [3.284, 7.019, 8.368], [5.412, 4.876, 8.239], [2.524, 1.168, 13.731], [0.671, 1.708, 9.737], [6.707, 5.69, 12.42], [1.871, 3.975, 6.923], [5.623, 5.946, 15.006], [6.883, 3.196, 5.959], [3.392, 7.382, 12.226], [1.673, 4.998, 11.993], [3.531, 8.483, 6.232], [1.082, 6.064, 10.954], [0.426, 2.668, 5.199], [5.588, 0.493, 13.534], [5.512, 3.273, 8.354], [0.095, 1.511, 8.186], [6.064, 1.72, 14.569], [7.679, 1.936, 16.595], [9.362, 7.158, 10.346], [8.81, 1.872, 14.269], [6.562, 4.777, 5.829], [3.984, 0.458, 13.689], [5.932, 0.809, 11.966], [8.386, 10.28, 9.149], [9.449, 0.382, 8.088], [4.343, 6.039, 6.154], [8.344, 2.953, 5.351], [6.579, 1.748, 10.741], [5.54, 2.698, 9.878], [7.251, 3.964, 14.38], [0.892, 5.282, 7.024], [4.426, 1.811, 6.112], [4.299, 2.592, 7.535], [5.72, 2.302, 5.264], [7.414, 1.914, 22.371], [0.506, 2.901, 18.595], [2.161, 0.77, 22.791], [0.408, 8.08, 18.704], [3.913, 1.921, 22.371], [10.421, 8.095, 15.042], [9.165, 0.318, 17.537], [2.158, 6.024, 22.799], [0.41, 3.174, 20.792], [9.161, 8.464, 22.74], [4.006, 6.97, 17.045], [9.592, 4.82, 15.718], [3.963, 3.047, 18.706], [5.665, 0.77, 22.794], [2.21, 7.076, 18.863], [5.644, 7.082, 18.956], [2.454, 1.751, 18.26], [7.333, 2.957, 18.609], [9.288, 4.299, 18.995], [0.408, 5.699, 20.984], [3.908, 7.174, 22.369], [1.935, 0.149, 17.066], [9.161, 9.832, 21.262], [5.654, 5.74, 17.47], [7.364, 8.298, 18.644], [5.634, 4.376, 19.167], [8.962, 5.616, 17.458], [9.102, 7.115, 18.926], [9.158, 6.022, 22.801], [0.41, 1.917, 22.372], [5.662, 9.835, 21.266], [5.654, 9.58, 19.032], [5.66, 6.026, 22.798], [2.162, 9.604, 19.034], [7.597, 8.191, 12.009], [3.117, 5.717, 12.4], [7.413, 0.449, 20.973], [5.66, 3.212, 22.746], [9.161, 3.209, 22.754], [2.16, 9.838, 21.262], [2.157, 8.465, 22.734], [0.41, 8.425, 20.782], [7.411, 7.171, 22.371], [0.41, 0.452, 20.976], [9.16, 4.581, 21.279], [7.42, 3.172, 20.792], [5.657, 8.466, 22.74], [1.736, 0.35, 14.932], [3.911, 8.426, 20.782], [2.173, 5.807, 15.39], [2.245, 5.598, 17.421], [0.363, 6.561, 17.202], [0.287, 9.5, 17.247], [0.256, 6.251, 14.919], [1.018, 3.966, 17.076], [7.415, 8.421, 20.784], [3.91, 5.698, 20.985], [3.743, 9.658, 16.871], [3.914, 0.452, 20.978], [5.66, 4.586, 21.276], [2.162, 3.211, 22.746], [9.114, 9.619, 19.169], [2.22, 4.268, 19.188], [5.599, 1.913, 18.374], [0.409, 7.173, 22.368], [7.354, 6.898, 17.09], [3.928, 8.369, 18.622], [9.159, 0.765, 22.792], [9.035, 1.804, 18.87], [7.412, 5.698, 20.985], [2.158, 4.584, 21.275], [3.912, 3.174, 20.789], [7.655, 9.594, 16.988], [7.255, 4.403, 17.249], [6.13, 9.67, 14.291], [2.534, 2.708, 14.212], [8.91, 1.389, 12.389], [4.01, 4.316, 17.087], [4.317, 8.2, 15.002], [0.332, 2.885, 15.061], [10.033, 8.697, 12.611], [0.257, 1.513, 16.999], [8.837, 4.159, 12.423], [3.766, 4.49, 14.591], [0.998, 9.005, 13.767], [8.385, 8.664, 14.386], [5.784, 0.316, 16.795]]}, "structure_after_r2SCAN": {"cell_angstrom": [10.5, 10.5, 28.0], "elements": "O O O O O Si Si O Si Si Si Si O O O O O O Si O O O Si O Si Si O Si Si O O O O O O Si O O O O Si O O O O Si Si Si O O O Si Si Si O O O O O O O Si O O O Si O O Si Si O O Hf Hf O Hf Hf O Hf O O O O O Hf O O O O Hf O O Hf Hf Hf Hf Hf O Hf O O Hf Hf O O O O O O O O Hf O O Hf O Hf O O O O O Hf O O Hf O O O O O Hf O O O O Hf O Hf O O O Hf O O O O O Li O Ca Ca O O Ca Ca Li Ca Ca", "tags": "111000101010110100111100010011000101110011101011010100111101110001110000212121122211121111122121111122212111222222222221211111122122211121121222111111111111111", "positions_angstrom": [[7.197, 0.767, 9.461], [1.048, 8.083, 9.344], [2.615, 7.925, 13.238], [3.056, 2.138, 5.321], [9.836, 2.84, 7.613], [6.588, 8.017, 8.57], [7.996, 2.401, 14.645], [6.633, 6.939, 7.366], [2.654, 8.241, 9.26], [5.746, 5.693, 6.878], [7.441, 5.5, 13.792], [9.728, 3.36, 6.059], [9.147, 9.86, 10.494], [1.337, 4.962, 13.193], [7.892, 8.933, 8.416], [2.112, 1.094, 12.017], [4.562, 0.267, 6.488], [6.863, 2.815, 7.554], [6.493, 7.173, 11.605], [2.29, 3.543, 10.968], [8.137, 2.864, 10.91], [6.334, 7.249, 9.99], [1.737, 2.535, 6.154], [1.404, 1.349, 7.23], [3.181, 6.99, 6.734], [0.335, 6.7, 9.732], [0.522, 5.616, 8.563], [4.098, 9.515, 7.355], [9.186, 8.457, 11.324], [8.725, 6.396, 13.615], [2.936, 9.624, 8.506], [5.341, 8.984, 8.244], [10.031, 4.957, 6.184], [10.609, 2.786, 12.104], [1.696, 6.51, 6.332], [1.278, 2.238, 11.165], [5.139, 7.658, 12.415], [3.306, 8.166, 10.699], [3.284, 7.019, 8.368], [5.412, 4.876, 8.239], [2.959, 1.188, 13.447], [0.675, 1.711, 9.721], [6.798, 5.658, 12.193], [1.871, 3.975, 6.923], [6.245, 5.815, 14.819], [6.883, 3.196, 5.959], [3.552, 7.377, 12.069], [2.058, 4.94, 11.752], [3.531, 8.483, 6.232], [1.022, 5.912, 10.943], [0.426, 2.668, 5.199], [6.025, 0.628, 13.388], [5.512, 3.273, 8.354], [0.095, 1.511, 8.186], [6.403, 1.879, 14.459], [8.32, 2.208, 16.259], [9.367, 7.101, 10.313], [9.083, 1.483, 13.956], [6.562, 4.777, 5.829], [4.422, 0.532, 13.178], [6.597, 1.06, 11.938], [8.399, 10.274, 9.129], [9.449, 0.382, 8.088], [4.343, 6.039, 6.154], [8.344, 2.953, 5.351], [6.897, 1.939, 10.568], [5.635, 2.749, 9.888], [7.937, 3.908, 13.929], [0.892, 5.282, 7.024], [4.426, 1.811, 6.112], [4.299, 2.592, 7.535], [5.72, 2.302, 5.264], [8.14, 2.279, 21.953], [1.215, 3.255, 18.157], [2.887, 1.136, 22.372], [1.137, 8.404, 18.318], [4.639, 2.286, 21.952], [10.755, 8.281, 14.899], [9.855, 0.641, 17.098], [2.884, 6.389, 22.38], [1.136, 3.539, 20.374], [9.887, 8.829, 22.322], [4.727, 7.283, 16.697], [10.33, 5.273, 15.297], [4.691, 3.336, 18.328], [6.392, 1.136, 22.376], [2.956, 7.422, 18.542], [6.406, 7.41, 18.518], [3.143, 2.095, 17.889], [8.062, 3.292, 18.209], [10.032, 4.661, 18.569], [1.134, 6.065, 20.565], [4.634, 7.539, 21.95], [2.61, 0.469, 16.756], [9.887, 10.197, 20.843], [6.381, 6.02, 17.032], [8.085, 8.618, 18.228], [6.354, 4.712, 18.746], [9.693, 5.982, 17.016], [9.815, 7.469, 18.484], [9.884, 6.387, 22.383], [1.136, 2.282, 21.953], [6.388, 10.2, 20.847], [6.37, 9.916, 18.639], [6.386, 6.392, 22.379], [2.859, 9.955, 18.651], [7.659, 8.253, 11.93], [3.494, 5.733, 11.894], [8.139, 0.814, 20.555], [6.386, 3.578, 22.327], [9.888, 3.574, 22.335], [2.886, 10.203, 20.844], [2.884, 8.83, 22.316], [1.136, 8.791, 20.363], [8.137, 7.536, 21.952], [1.136, 0.818, 20.557], [9.886, 4.946, 20.86], [8.146, 3.537, 20.374], [6.383, 8.832, 22.322], [2.347, 0.229, 14.618], [4.638, 8.791, 20.364], [3.056, 6.188, 15.09], [2.999, 5.92, 17.115], [1.174, 6.866, 16.864], [0.984, 9.818, 16.892], [1.13, 6.634, 14.572], [1.737, 4.297, 16.63], [8.142, 8.786, 20.366], [4.636, 6.064, 20.567], [4.388, 9.952, 16.534], [4.64, 0.817, 20.56], [6.387, 4.952, 20.857], [2.889, 3.577, 22.327], [9.8, 9.986, 18.756], [2.929, 4.6, 18.787], [6.324, 2.23, 18.035], [1.135, 7.538, 21.949], [8.063, 7.245, 16.573], [4.659, 8.672, 18.247], [9.886, 1.131, 22.373], [9.771, 2.151, 18.428], [8.139, 6.063, 20.566], [2.884, 4.95, 20.856], [4.639, 3.539, 20.37], [8.341, 9.888, 16.597], [8.024, 4.731, 16.849], [6.462, 9.805, 14.187], [3.026, 2.697, 13.995], [9.167, 1.588, 12.097], [4.701, 4.575, 16.725], [4.457, 8.507, 14.702], [0.778, 3.244, 14.643], [10.242, 8.629, 12.444], [0.959, 1.832, 16.547], [9.252, 4.561, 11.798], [4.302, 4.506, 14.382], [1.11, 9.319, 13.543], [8.638, 8.583, 14.412], [6.421, 0.535, 16.542]]}, "run_times": ["melt and quench of 2 cells with the learned potential PET-MAD, 64 runs (159 atoms): 1,928 to 5,851 s each on 4 vCPUs (AMD EPYC, Intel Xeon).", "r²SCAN relaxation, 124 runs (159 atoms): 124 to 1,254 s each on 16 vCPUs (AMD EPYC, Intel Xeon).", "HSE06 single point, 4 runs (159 atoms): 362 to 1,818 s each on 16 vCPUs (AMD EPYC, Intel Xeon)."]}